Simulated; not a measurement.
{"material": "HfO2 with Mg on 3.12% of the cation sites and compensating vacancies on 1.56% of the O sites, as a (001) film at -3% biaxial strain", "wanted": "its permittivity, stiffness and piezoelectric constants", "series": ["Fluorite oxides with 1 Mg on cation sites and 1 anion vacancy, in a cell of 32 formula units, as a (001) film at -3% strain: the host changes", "HfO2 with 1 X on cation sites and 1 anion vacancy, in a cell of 32 formula units, as a (001) film at -3% strain: the element X changes", "HfO2 with 1 Mg on cation sites and 1 anion vacancy, in a cell of 32 formula units, as a (001) film: the strain changes"], "method": "Plane-wave PAW DFT in our DFT code, at 0 K, in a neutral periodic cell of 32 formula units, Hf31MgO63, with a smooth cutoff centred at 570 eV (510 in HSE06). Structures were searched with the learned potential PET-MAD, and relaxed on the forces of r²SCAN+rVV10. The cations are in one fixed quasi-random arrangement. Vacancies and guest anions are on the lowest sites that a search of each stress-free phase found. The search for the tetragonal phase leans against forms in which Hf and Zr lose their eighth bond, so such a form can lie lower. The film is a bulk cell with no surfaces, whose plane is held at this strain from the same composition's stress-free polar phase (positive is tensile). It can stretch and shear out of that plane. The other phases are clamped to that plane, each in the lowest of the orientations that fit it best. One that wasn't found may last in an orientation that fits less well. Values in r²SCAN, PBEsol and LDA are each relaxed again in that functional, on its own lattice. Gaps are between the last filled and the first empty level on four k-points that include Γ, after a search for lower electronic states, and HSE06's are on the r²SCAN+rVV10 structures. Optical permittivities and Born charges are by perturbation theory, on k-points that our DFT code refines. The ions' harmonic response, the stiffness and the Berry phases are by finite differences on the k-point (¼, ¼, ¼).", "definitions": "Permittivities are relative and at fixed strain, stiffnesses are at fixed field, and piezoelectric constants are the proper ones. All are those of one domain, with no part from moving walls, hopping defects or a change of phase. Axes 1, 2 and 3 are x, y and z, which lie along or near each cell's a, b and c. In the polar phase a is the long axis, and c points along the polarisation as counted from the fluorite structure. The tetragonal phase has a cell like the fluorite's, and its fourfold axis is that of its largest shift, which is usually a. d33f is along the normal of the film, with the plane across it clamped. A mean is a third of the trace. Stiffnesses are the slopes of the stress in the strained state, and C13 is that of σ3. The effective polar frequency is that at which one vibration with all the Born charges' strength would give the ions' part of the permittivity. The shifts are means along axis 3, for a field or a strain along it, and linearity is tested only there. Coordinations are Hoppe's effective ones.", "known_errors": ["Mean errors of r²SCAN+rVV10 against measurements at room temperature, with marks that were set beforehand: monoclinic and polar fluorites' static permittivity, 17% on 4 values (mark 25%); bulk yttria-stabilised zirconia's static permittivity, 21% on 4 values (mark 20%) and 44% on 1 change with doping, which misses; doped tetragonal and cubic films' static permittivity, 41% on 6 values (mark 25%), which misses; yttria-stabilised zirconia's optical permittivity, 9% on 1 value (mark 10%).", "For HfO2 and its alloys alone, the sizes were off by these amounts: static permittivity −31 to +145% (8 values).", "For ZrO2 and its alloys alone, the sizes were off by these amounts: static permittivity −11 to +27% (6 values); optical permittivity +9% (1 value).", "Laboratories differ by up to about half on these permittivities. Stiffnesses, piezoelectric constants, strained films and uncompensated vacancies weren't checked against measurements.", "Against denser k-meshes, in one or two doped cells, the semilocal permittivities, stiffnesses and e33 moved by 0.2% at most, and the shears' e by under 2%, but the one k-point splits tetragonal HfO2's two equal principal values by up to 6%.", "In 16 polar cells VASP, along our DFT code's patterns of shifts, differed on average by 2.9% in the ions' part of ε33, 3.7% in e33 and 0.6% in C33.", "In 3 doped hafnias, the standard deviation between two or three quasi-random arrangements was 0 to 2% in the monoclinic phase's mean static permittivity, 1 to 5% in the polar one's, 18 to 39% in the tetragonal one's and 7 to 43% in e33.", "In 5 doped zirconias, the standard deviation between two or three quasi-random arrangements was 0 to 1% in the monoclinic phase's mean static permittivity, 1 to 10% in the polar one's, 2 to 7% in the tetragonal one's and 3 to 32% in e33."], "doubts": ["Some of these results are doubtful; see the notes after them."], "phases": {"polar orthorhombic (Pca2₁)": {"mean_static_permittivity": {"r²SCAN+rVV10": 19.1, "r²SCAN": 19.5, "PBEsol": 20.3, "LDA": 19.6}, "static_permittivity_normal_to_the_film": {"r²SCAN+rVV10": 21.2, "r²SCAN": 21.5, "PBEsol": 22.0, "LDA": 21.2}, "static_permittivity_11_22_33": {"r²SCAN+rVV10": [16.8, 19.4, 21.2], "r²SCAN": [17.1, 19.9, 21.5], "PBEsol": [17.8, 21.0, 22.0], "LDA": [17.2, 20.3, 21.2]}, "mean_optical_permittivity": {"r²SCAN+rVV10": 4.69, "r²SCAN": 4.67, "PBEsol": 5.09, "LDA": 5.11}, "e33_C_per_m2": {"r²SCAN+rVV10": -0.29, "r²SCAN": -0.13, "PBEsol": -0.24, "LDA": -0.43}, "e31_C_per_m2": {"r²SCAN+rVV10": -0.45, "r²SCAN": -0.56, "PBEsol": -0.43, "LDA": -0.28}, "e32_C_per_m2": {"r²SCAN+rVV10": -1.58, "r²SCAN": -1.51, "PBEsol": -1.51, "LDA": -1.54}, "e15_C_per_m2": {"r²SCAN+rVV10": 0.05, "r²SCAN": 0.02, "PBEsol": 0.06, "LDA": 0.11}, "e24_C_per_m2": {"r²SCAN+rVV10": 0.84, "r²SCAN": 0.83, "PBEsol": 0.88, "LDA": 0.92}, "d33f_pm_per_V": {"r²SCAN+rVV10": -0.65, "r²SCAN": -0.28, "PBEsol": -0.56, "LDA": -0.94}, "C11_C22_C33_GPa": {"r²SCAN+rVV10": [486, 413, 450], "r²SCAN": [476, 414, 449], "PBEsol": [462, 393, 431], "LDA": [489, 411, 453]}, "C23_C13_C12_GPa": {"r²SCAN+rVV10": [168, 154, 226], "r²SCAN": [166, 148, 217], "PBEsol": [163, 151, 217], "LDA": [173, 166, 236]}, "C44_C55_C66_GPa": {"r²SCAN+rVV10": [96, 107, 153], "r²SCAN": [95, 103, 151], "PBEsol": [89, 100, 144], "LDA": [92, 106, 152]}, "gap_eV": {"r²SCAN+rVV10": 4.2, "r²SCAN": 4.29, "PBEsol": 3.75, "LDA": 3.7, "HSE06": 5.37}, "lattice_constants_A": {"r²SCAN+rVV10": [5.066, 4.865, 5.158], "r²SCAN": [5.082, 4.877, 5.17], "PBEsol": [5.064, 4.865, 5.159], "LDA": [5.019, 4.826, 5.118]}, "what_explains_them_in_r²SCAN+rVV10": {"angles_deg": [89.9, 90.2, 90.0], "volume_per_cation_site_A3": 31.78, "density_g_per_cm3": 10.72, "by_element": {"Mg": {"coordination": 5.6, "bond_A": 2.077, "bader_charge_e": 1.76, "mean_born_charge_e": 2.25, "shift_against_O_pm_per_MV_per_cm": 1.04, "shift_against_O_pm_per_percent_of_strain": -0.51}, "Hf": {"coordination": 6.7, "bond_A": 2.104, "bader_charge_e": 2.72, "mean_born_charge_e": 5.18, "shift_against_O_pm_per_MV_per_cm": 0.66, "shift_against_O_pm_per_percent_of_strain": -0.48}, "O": {"coordination": 3.4, "bond_A": 2.101, "bader_charge_e": -1.36, "mean_born_charge_e": -2.58}}, "mean_stress_in_the_plane_GPa": -15.7, "anions'_mean_polar_shift_A": 0.294, "vacancies'_and_guest_anions'_sites": [{"what": "anion vacancy", "bonded_sites": ["Hf", "Hf", "Mg"], "nearest_dopant_A": 2.0}], "effective_polar_frequency_per_cm": 333, "ions'_part_of_the_permittivity_33": {"linear": 16.5, "between fields of ±1 MV/cm": 16.5}, "with_the_ions_clamped": {"e33_C_per_m2": 0.65, "C33_GPa": 475}, "ions'_part_of_e33_C_per_m2": {"linear": -0.94, "between strains of ±0.5%": -0.94}}}, "tetragonal (P4₂/nmc)": {"orientation": "It has its fourfold axis along the film's normal.", "mean_static_permittivity": {"r²SCAN+rVV10": 27.9, "r²SCAN": 29.4, "PBEsol": 29.4, "LDA": 27.2}, "static_permittivity_normal_to_the_film": {"r²SCAN+rVV10": 18.3, "r²SCAN": 18.1, "PBEsol": 19.5, "LDA": 19.5}, "static_permittivity's_principal_values": {"r²SCAN+rVV10": [18.2, 26.9, 38.6], "r²SCAN": [18.1, 28.7, 41.3], "PBEsol": [19.5, 28.3, 40.3], "LDA": [19.4, 25.7, 36.5]}, "mean_optical_permittivity": {"r²SCAN+rVV10": 4.68, "r²SCAN": 4.65, "PBEsol": 5.07, "LDA": 5.11}, "gap_eV": {"r²SCAN+rVV10": 4.77, "r²SCAN": 4.81, "PBEsol": 4.24, "LDA": 4.21, "HSE06": 5.94}, "lattice_constants_A": {"r²SCAN+rVV10": [5.066, 4.865, 5.231], "r²SCAN": [5.082, 4.877, 5.253], "PBEsol": [5.064, 4.865, 5.228], "LDA": [5.019, 4.826, 5.172]}, "share_of_Hf_and_Zr_with_eight_bonds_of_those_that_vacancies_allow": {"r²SCAN+rVV10": 0.52, "r²SCAN": 0.52, "PBEsol": 0.52, "LDA": 0.52}, "what_explains_them_in_r²SCAN+rVV10": {"angles_deg": [89.6, 90.7, 90.0], "volume_per_cation_site_A3": 32.23, "density_g_per_cm3": 10.571, "by_element": {"Mg": {"coordination": 5.8, "bond_A": 2.106, "bader_charge_e": 1.77, "mean_born_charge_e": 2.24, "shift_against_O_pm_per_MV_per_cm": 0.56}, "Hf": {"coordination": 6.7, "bond_A": 2.117, "bader_charge_e": 2.72, "mean_born_charge_e": 5.2, "shift_against_O_pm_per_MV_per_cm": 0.51}, "O": {"coordination": 3.4, "bond_A": 2.117, "bader_charge_e": -1.37, "mean_born_charge_e": -2.59}}, "mean_stress_in_the_plane_GPa": -10.2, "anions'_mean_tetragonal_shift_along_a_b_c_A": [0.02, 0.01, 0.27], "vacancies'_and_guest_anions'_sites": [{"what": "anion vacancy", "bonded_sites": ["Hf", "Hf", "Hf", "Mg"], "nearest_dopant_A": 2.0}], "effective_polar_frequency_per_cm": 260, "ions'_part_of_the_permittivity_33": {"linear": 13.7, "between fields of ±1 MV/cm": 13.7}}}, "monoclinic (P2₁/c)": {"orientation": "It has its long axis (when stress-free) along the film's normal and its twofold axis in the film's plane.", "mean_static_permittivity": {"r²SCAN+rVV10": 16.0, "r²SCAN": 16.3, "PBEsol": 16.9, "LDA": 16.2}, "static_permittivity_normal_to_the_film": {"r²SCAN+rVV10": 14.2, "r²SCAN": 14.4, "PBEsol": 14.8, "LDA": 14.1}, "static_permittivity's_principal_values": {"r²SCAN+rVV10": [13.7, 16.7, 17.7], "r²SCAN": [13.9, 17.1, 18.0], "PBEsol": [14.4, 17.6, 18.7], "LDA": [13.8, 16.9, 18.0]}, "mean_optical_permittivity": {"r²SCAN+rVV10": 4.56, "r²SCAN": 4.53, "PBEsol": 4.94, "LDA": 4.97}, "gap_eV": {"r²SCAN+rVV10": 4.38, "r²SCAN": 4.48, "PBEsol": 3.93, "LDA": 3.86, "HSE06": 5.57}, "lattice_constants_A": {"r²SCAN+rVV10": [5.066, 4.865, 5.378], "r²SCAN": [5.082, 4.877, 5.406], "PBEsol": [5.064, 4.865, 5.391], "LDA": [5.019, 4.826, 5.337]}, "what_explains_them_in_r²SCAN+rVV10": {"angles_deg": [97.8, 90.0, 90.0], "volume_per_cation_site_A3": 32.84, "density_g_per_cm3": 10.376, "by_element": {"Mg": {"coordination": 5.7, "bond_A": 2.082, "bader_charge_e": 1.76, "mean_born_charge_e": 2.26, "shift_against_O_pm_per_MV_per_cm": 0.53}, "Hf": {"coordination": 6.5, "bond_A": 2.095, "bader_charge_e": 2.71, "mean_born_charge_e": 5.12, "shift_against_O_pm_per_MV_per_cm": 0.38}, "O": {"coordination": 3.4, "bond_A": 2.095, "bader_charge_e": -1.36, "mean_born_charge_e": -2.55}}, "mean_stress_in_the_plane_GPa": -14.8, "vacancies'_and_guest_anions'_sites": [{"what": "anion vacancy", "bonded_sites": ["Hf", "Hf", "Mg"], "nearest_dopant_A": 2.0}], "effective_polar_frequency_per_cm": 370, "ions'_part_of_the_permittivity_33": {"linear": 9.8, "between fields of ±1 MV/cm": 9.8}}}}, "changes": {"from": "HfO2 with Mg on 3.12% of the cation sites and compensating vacancies on 1.56% of the O sites, as a (001) film at 0% biaxial strain", "the polar phase's static permittivity normal to the film": {"r²SCAN+rVV10": -0.4, "r²SCAN": -0.8, "PBEsol": -0.5, "LDA": -0.1, "methods_agree_on_the_sign": "too close to tell"}, "the polar phase's e33, in C/m²": {"r²SCAN+rVV10": 0.96, "r²SCAN": 1.02, "PBEsol": 0.96, "LDA": 0.9, "methods_agree_on_the_sign": "yes"}, "the polar phase's d33 with its plane clamped, in pm/V": {"r²SCAN+rVV10": 2.45, "r²SCAN": 2.59, "PBEsol": 2.55, "LDA": 2.38, "methods_agree_on_the_sign": "yes"}, "the monoclinic phase's static permittivity normal to the film, with its long axis (when stress-free) along the film's normal and its twofold axis in the film's plane": {"r²SCAN+rVV10": -0.3, "r²SCAN": -0.5, "PBEsol": -0.4, "LDA": -0.3, "methods_agree_on_the_sign": "yes"}}, "r²SCAN+rVV10_structure_of_the_polar_phase": {"cell_A": [[10.132, 0.0, 0.0], [0.0, 9.73, 0.0], [-0.029, 0.019, 10.316]], "fractional_positions": {"Mg": "0.9755 0.9714 0.9901", "Hf": "0.9815 0.9896 0.5041; 0.0155 0.7623 0.7536; 0.0156 0.7628 0.2508; 0.9843 0.4866 0.9988; 0.9819 0.4936 0.5027; 0.0160 0.2580 0.7477; 0.0101 0.2650 0.2647; 0.7691 0.9882 0.7520; 0.7729 0.9897 0.2467; 0.7345 0.7614 0.0015; 0.7319 0.7619 0.5007; 0.7674 0.4894 0.7517; 0.7658 0.4929 0.2484; 0.7381 0.2533 0.0026; 0.7316 0.2590 0.5004; 0.4807 0.9882 0.0011; 0.4817 0.9894 0.5002; 0.5173 0.7612 0.7503; 0.5169 0.7630 0.2515; 0.4890 0.4937 0.9983; 0.4825 0.4906 0.4979; 0.5200 0.2593 0.7486; 0.5181 0.2594 0.2497; 0.2640 0.9866 0.7538; 0.2622 0.9888 0.2514; 0.2276 0.7641 0.0023; 0.2319 0.7610 0.5008; 0.2667 0.4942 0.7469; 0.2658 0.4911 0.2433; 0.2496 0.2640 0.9875; 0.2345 0.2604 0.4988", "O": "0.8684 0.8471 0.8745; 0.8779 0.8493 0.6258; 0.8707 0.8529 0.3773; 0.8725 0.8409 0.1294; 0.9381 0.5831 0.8173; 0.8123 0.5872 0.5679; 0.9350 0.5872 0.3177; 0.8122 0.5811 0.0607; 0.8732 0.3462 0.8769; 0.8783 0.3516 0.6256; 0.8678 0.3548 0.3786; 0.8848 0.3519 0.1287; 0.9385 0.0833 0.8042; 0.8108 0.0851 0.5657; 0.9371 0.0879 0.3234; 0.8412 0.0943 0.0738; 0.6187 0.8991 0.8775; 0.6281 0.8997 0.6260; 0.6209 0.9009 0.3753; 0.6282 0.9026 0.1253; 0.6856 0.6630 0.8154; 0.5612 0.6654 0.5639; 0.6848 0.6642 0.3172; 0.5632 0.6658 0.0694; 0.6232 0.3970 0.8750; 0.6294 0.3995 0.6245; 0.6194 0.3991 0.3741; 0.6334 0.3957 0.1238; 0.6862 0.1610 0.8197; 0.5622 0.1639 0.5664; 0.6878 0.1642 0.3146; 0.5660 0.1601 0.0666; 0.3701 0.8499 0.8771; 0.3776 0.8517 0.6270; 0.3702 0.8509 0.3764; 0.3764 0.8517 0.1262; 0.4377 0.5870 0.8143; 0.3130 0.5865 0.5648; 0.4340 0.5856 0.3116; 0.3110 0.5819 0.0606; 0.3760 0.3557 0.8700; 0.3802 0.3513 0.6231; 0.3681 0.3524 0.3708; 0.3861 0.3529 0.1204; 0.4320 0.0901 0.8217; 0.3122 0.0867 0.5682; 0.4340 0.0869 0.3162; 0.3018 0.0869 0.0662; 0.1199 0.8970 0.8772; 0.1281 0.8994 0.6273; 0.1198 0.8992 0.3784; 0.1237 0.9016 0.1272; 0.1855 0.6636 0.8182; 0.0635 0.6650 0.5686; 0.1871 0.6631 0.3169; 0.0680 0.6527 0.0764; 0.1241 0.3983 0.8742; 0.1302 0.3988 0.6236; 0.1190 0.4026 0.3739; 0.1284 0.3613 0.1188; 0.1838 0.1618 0.8220; 0.0628 0.1670 0.5619; 0.1826 0.1642 0.3135"}}, "notes_on_the_results": {"doubts": ["In every method the tetragonal cell has distorted with the cell's own period, and only 52% of the Hf and Zr that could have eight bonds keep them. That can halve its permittivity."]}, "run_times": ["one phase's search with PET-MAD, and its r²SCAN+rVV10 relaxations in our DFT code, 3 runs (95 atoms): 520 to 894 s each on 4 vCPUs (AMD EPYC).", "one phase's search with PET-MAD, and its r²SCAN+rVV10 relaxations in our DFT code, 3 runs (95 atoms): 533 to 1,106 s each on 8 vCPUs (AMD EPYC).", "one phase's r²SCAN+rVV10 relaxations in our DFT code as a clamped film, with starts and steps from PET-MAD, 3 runs (95 atoms): 136 to 441 s each on 8 vCPUs (AMD EPYC).", "r²SCAN+rVV10 relaxations and responses to fields and strains, for 3 phases, in our DFT code (95 atoms): 7,725 s on 16 vCPUs (Intel Xeon).", "the phases relaxed again in r²SCAN, in our DFT code, with steps from PET-MAD (95 atoms): 299 s on 8 vCPUs (Intel Xeon).", "r²SCAN relaxations and responses to fields and strains, for 3 phases, in our DFT code (95 atoms): 2,979 s on 16 vCPUs (Intel Xeon).", "the phases relaxed again in PBEsol, in our DFT code, with steps from PET-MAD (95 atoms): 148 s on 8 vCPUs (AMD EPYC).", "PBEsol relaxations and responses to fields and strains, for 3 phases, in our DFT code (95 atoms): 3,829 s on 16 vCPUs (Intel Xeon).", "the phases relaxed again in LDA, in our DFT code, with steps from PET-MAD (95 atoms): 186 s on 8 vCPUs (AMD EPYC).", "LDA relaxations and responses to fields and strains, for 3 phases, in our DFT code (95 atoms): 2,049 s on 16 vCPUs (Intel Xeon).", "HSE06 single points in our DFT code, with a search for lower electronic states (95 atoms): 1,065 s on 16 vCPUs (AMD EPYC)."]}